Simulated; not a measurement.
{"formula": "VP4O12", "space_group": "Pbcn", "property": "relaxed structure and formation energy", "method": {"name": "r²SCAN+U (U = 1 eV on V)", "program": "dft", "known_error": "On oxides and halides with a U in our tests, it missed measured formation enthalpies by 0.03 eV per atom and volumes by 1% on average. Its competing phases and elements may have used any of our builds. Put on one zero, their energies agreed within 0.13 meV per atom in nine of ten, but about one magnetic run in fifty ended in another state."}, "notes": ["A learned potential took the relaxation's first steps, and DFT finished it. No distortion of lower symmetry was looked for, except any that an order of spins or orbitals brings, so the crystal may be unstable against one.", "The hull is built from a list of measured and predicted phases of these elements, in the same method. Most of those were relaxed by a learned potential and then loosely by DFT, which in a few left the potential's cell as it was.", "The energies of the metals with a U, and of O₂, F₂ and Cl₂, each have a shift that is fitted to measured formation enthalpies.", "A label such as P1 counts that element's sites, in the structure's order.", "The formation energy is relative to V's fitted energy, black P (measured enthalpies usually start from red P or else from white P, which lies higher) and O₂'s fitted energy.", "The relaxed crystal is itself among the listed phases, one from the Materials Project.", "In our tests on six oxides and oxyhalides of Ti or V with one d electron, the gap in r²SCAN with a U was 0.1 to 0.7 eV too narrow in three, but about 0.8 too wide in the three whose measured gaps are only 0.1 to 0.2 eV.", "r²SCAN+U can choose the wrong magnetic order, or give one to a crystal that really has none.", "A U can give moments to a compound with one d electron that really has none, as it does the metal SrVO₃, and VO₂, whose ions really pair."], "caution": "Some of these results are doubtful; see the notes after them.", "structure": {"cell": {"a": 13.002, "b": 7.985, "c": 8.977}, "sites": [["V", "4c", 0, 0.1593, 0.25], ["P", "8d", 0.1516, 0.3198, 0.0043], ["P", "8d", 0.1452, 0.047, 0.5202], ["O", "8d", 0.0666, 0.0251, 0.6414], ["O", "8d", 0.073, 0.3033, 0.1304], ["O", "8d", 0.13, 0.4236, 0.8757], ["O", "8d", 0.1134, 0.1569, 0.3929], ["O", "8d", 0.1787, 0.1299, 0.9587], ["O", "8d", 0.2449, 0.1251, 0.5919]], "relaxed_in": "r²SCAN+U (U = 1 eV on V)", "before_relaxation": {"source": "a calculated one from the Materials Project", "space_group": "Pbcn", "cell": {"a": 12.867, "b": 8.411, "c": 9.195}, "sites": [["V", "4c", 0, 0.1453, 0.25], ["P", "8d", 0.1457, 0.3157, 0.0073], ["P", "8d", 0.1484, 0.0359, 0.5158], ["O", "8d", 0.0675, 0.026, 0.6345], ["O", "8d", 0.0731, 0.298, 0.1392], ["O", "8d", 0.1145, 0.4062, 0.879], ["O", "8d", 0.1159, 0.1312, 0.3823], ["O", "8d", 0.1846, 0.1355, 0.9649], ["O", "8d", 0.2477, 0.1183, 0.5836]]}}, "values": {"formation_energy_eV_per_atom": -2.35, "energy_above_hull_meV_per_atom": 14, "band_gap_eV": 1.31, "gap_is_direct": true, "least_direct_gap_eV": 1.31, "density_g_per_cm3": 2.61, "volume_Å3_per_atom": 13.7, "magnetic_order": "ferromagnetic", "kind_of_order_is_decided_in_this_method": false, "net_moment_μB_per_formula_unit": 1.0, "dimensions_of_bonding": 3, "is_polar": false, "nearest_neighbours_Å": {"P–O": 1.45, "V–O": 1.84}, "neighbours": {"V": "6 O (2 at 1.84, 2 at 1.96 and 2 at 1.97 Å) [VO₆ octahedron, angles 83 to 103°]", "P1 and P2": "4 O at 1.45 to 1.62 Å", "O1, O2 and O4": "1 P at 1.50 to 1.53 Å and 1 V at 1.84 to 1.97 Å (P–O–V 136 to 146°)", "O3": "1 P at 1.45 Å", "O5 and O6": "2 P at 1.58 to 1.62 Å (126 to 134° apart)"}, "lowest_mixture_of_other_formulas": [{"formula": "VP2O7", "space_group": "P-1", "share_of_atoms": 0.588, "formation_energy_eV_per_atom": -2.462, "structure_is_from": "Alexandria"}, {"formula": "P2O5", "space_group": "Pnma", "share_of_atoms": 0.412, "formation_energy_eV_per_atom": -2.224, "structure_is_from": "the Materials Project"}], "energy_above_that_mixture_meV_per_atom": 14}, "notes_on_the_results": {"notes": ["The lowest orders that were compared lie within 1 meV per magnetic atom of each other, so in this method the crystal would order only below about 10 K, if at all, unless other pairs of spins couple more strongly.", "Through its 6 O, V shares corners with 6 P. Through its 4 O, P1 shares corners with 1 V and 2 P (P–O–P 126 to 134°). Through its 4 O, P2 shares corners with 2 V and 2 P (P–O–P 126 to 134°).", "Another structure of this formula, one from the Materials Project in space group C2/c, lies 5 meV per atom above the crystal, which counts as a tie, and its volume is about 10% smaller.", "The magnetic order is undecided, since the lowest states are too close to rank with confidence.", "Occupations of the d shells' natural orbitals, out of 1 for each spin, with U = 1 eV on V: V, majority 0.98, 0.31 × 2, 0.22, 0.20 and minority 0.28, 0.27, 0.17 × 2, 0.11.", "The electrons with a U may settle in several states, and this is the lowest that a search found in this cell.", "The band gap is direct, at Γ. Both edges of the gap belong to the majority spin. The conduction bands are as low at the zone-boundary point k = (0, 0.5, 0), to within 0.01 eV. Here k is in the reciprocal axes of the conventional cell."]}, "run_times": {"relaxation_and_ground_state": ["The learned potential PET-OMat, first guess at the structure, which DFT may not use (68 atoms): 11 s on 4 vCPUs (Intel Xeon).", "r²SCAN+U single point, 19 runs: from 14 s (68 atoms, 8 k-points, light settings) to 2.8 min (136 atoms, 4 k-points, spin-polarised, light settings) on 4 vCPUs, summing to 20 min.", "r²SCAN+U single point (68 atoms, 48 k-points, spin-polarised): 36 s on 16 vCPUs (AMD EPYC).", "r²SCAN+U single point (136 atoms, 24 k-points, spin-polarised): 9 s on one H100 GPU.", "r²SCAN+U search for the lowest filling of the orbitals (68 atoms, 4 k-points, spin-polarised, light settings): 16 min on 16 vCPUs (Intel Xeon Platinum 8488C).", "r²SCAN+U search for the lowest filling of the orbitals (68 atoms, 4 k-points, spin-polarised, light settings): 3.8 min on 4 vCPUs (AMD EPYC 7R43).", "r²SCAN+U relaxation (68 atoms, 12 k-points, spin-polarised, 10 steps): 2.0 min on 4 vCPUs (AMD EPYC 9R45).", "r²SCAN+U single point with band energies, 2 runs (68 atoms, 48 k-points, spin-polarised): 64 s (bands at 8 k-points) and 90 s (bands at 47 k-points) on 16 vCPUs (AMD EPYC).", "Together these used 6.9 vCPU-hours and 9 s of an H100."]}}